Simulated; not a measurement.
{"formula": "ZrPd2Au", "space_group": "Pmmn", "property": "optical response and colour of a metal", "method": {"name": "r²SCAN", "program": "dft", "known_error": "In our tests on 21 metals, its reflectance near 633 nm missed the measured one by 4 percentage points in the median, but by 19 to 28 in copper, TiN and AuAl₂, and in an earlier test by 38 in VN."}, "notes": ["The spectrum is that of independent particles, without local fields or spin–orbit coupling. The free electrons' damping isn't calculated, but taken as 0.1 eV. The transitions between bands are smeared by 0.1 eV, and their lifetimes, which would smooth peaks and dips, are left out.", "A reflectance is a flat surface's at normal incidence, and the colour is that of its mirror reflection in daylight. They and ε are means over polarisations. The film is free-standing and has that mean ε, and the sunlight is AM1.5G. The sphere is far smaller than the wavelength, and a value for a range is a mean over photon energy.", "r²SCAN puts the filled d bands of Au too high, so any transitions from them begin too low, in a true metal by some tenths of an eV.", "The lowest plasmon is taken as the first energy at which ε₁ rises through zero with an ε₂ under 2, or under 5 if that zero is sharp. The strongest peak of energy loss can lie far higher. Over 8 eV ε₁ often grazes zero, so the plasmon can be many eV wide, and another zero could have counted. Its energy hasn't been tested against measurement."], "values": {"unscreened_plasma_energy_of_free_electrons_eV": 4.59, "least_unscreened_plasma_energy_over_polarisations_eV": 3.71, "polarisation_of_plasmon_and_onset": "along b", "lowest_plasmon_eV": 12.2, "interband_onset_eV": null, "reflectance_percent": {"450 nm": 51, "550 nm": 50, "633 nm": 49, "650 nm": 48}, "permittivity_at_633_nm": {"ε1": 11, "ε2": 19}, "interband_ε2": {"0.5 eV": 26, "0.75 eV": 20, "1 eV": 20, "1.25 eV": 16, "1.5 eV": 16, "2 eV": 19, "3 eV": 20, "5 eV": 11}, "colour_CIELAB": {"L*": 76, "a*": 0, "b*": -1, "C*": 1}, "sunlight_absorbed_by_an_opaque_piece_percent": 47, "daylight_through_a_10_nm_film_percent": 21, "width_of_hyperbolic_range_eV": 0.0, "absorption_of_a_small_sphere_in_water_um2_per_um3": {"400 to 700 nm": 11, "700 to 1350 nm": 6.2}, "mean_interband_ε2_from_800_to_2500_nm": 19}, "structure": {"origin_choice": 2, "cell": {"a": 4.738, "b": 5.711, "c": 4.959}, "sites": [["Zr", "2a", 0.25, 0.25, 0.164], ["Pd", "4e", 0.25, 0.5003, 0.6681], ["Au", "2b", 0.25, 0.75, 0.175]], "relaxed_in": "r²SCAN", "starting_structure": "a calculated one from the Alexandria database"}, "ground_state": {"method": "r²SCAN", "program": "dft", "energy_above_hull_meV_per_atom": 14, "magnetic_order": "none"}, "notes_on_the_results": {"notes": ["The free electrons' plasma energy is 4.59 eV (5.0 along a, 5.0 along b and 3.7 along c). The plasmon is given for light polarised along b, where the crystal conducts best. That polarisation's ε₁ first rises through zero at 0.87 eV, but with an ε₂ of 14 that is too damped to count as a plasmon. The lowest zero that is sharp, or has little loss, is the plasmon at 12.20 eV.", "Up to 8 eV, the mean ε₂ of the transitions between bands has a local peak of 22 at 2.6 eV. For light polarised along b, the ε₂ of the transitions between bands is already over 1 at 0.3 eV, the lowest energy that is looked at, so no onset is given. A clear window, in which it stays under 1 just above the plasmon, is looked for only where the plasmon lies under 5 eV.", "At 633 nm, depending on the polarisation, it reflects 45% along a, 54% along b and 49% along c, a contrast of 9 points.", "Between 0.5 and 5 eV, a small sphere of it in water absorbs with its most prominent peak at 1.32 eV, where its cross-section for each volume is 7.5 μm² per μm³ and ε is −4.5 + 13i for the polarisation that absorbs most. By 5 eV that cross-section has risen further, to 50. The sphere's plasmon needs ε₁ near −3.5 and a small ε₂.", "From 2.82 eV to 3.53 eV, ε₁ is negative for one polarisation and positive for another, and that is the widest of several such stretches. But to count as hyperbolic it has to be larger in size than ε₂ in both, and no such range is 0.05 eV wide. Within that stretch it comes nearest at 3.07 eV, where ε is −1.4 + 20i along a, 2.5 + 16i along b and −2.9 + 19i along c."]}, "run_times": {"this_property": ["r²SCAN single point with independent-particle optics (8 atoms, 480 k-points, 240-point k-mesh for the optics, 141 bands, k·p interpolation between the k-points): 96 s on 4 vCPUs (AMD EPYC)."]}}